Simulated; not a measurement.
{"series": "Capture at the levels of Ca_Hf–Ta_Hf in monoclinic HfO₂", "what_changes": "the charge", "about": "These values are gathered from the members' own records, and the series may have further members that aren't given here. A pair of members is compared in the methods that have both. The methods disagree on it if two put it in opposite orders, each by more than any stated margin, and it's otherwise too close to tell if one is within that margin. Signs are counted likewise. A percentage is null where the mean size is within the margin. Agreement between methods doesn't show that they're right.", "quantities": [{"quantity": "the level above the valence band, in eV", "methods_and_checks": ["DFT, in supercells of 120 to 224 sites, with the screened hybrid HSE06, r²SCAN with 1/ε∞ of exact exchange (DD-r²SCAN), the middle-range hybrid HISS and plain r²SCAN. Each has its own band edges and its own curves, along the line between the two charges' minima. A small v is a vacancy. HSE06's levels passed their lab check, missing 55 measured ones, mostly in Si, Ge and GaN, by 0.13 eV on average (10% of the gap), while HISS's and r²SCAN's failed it. HSE06's differences within a host missed by 0.14 eV, nearly their own mean size, its only three in oxides were about 0.4 eV too shallow, and no gate oxide or silicon nitride was checked."], "members": [{"member": "(0/-1)", "note": "0 is never the stable charge. Its own record has further notes.", "HSE06": 0.74, "DD-r²SCAN": 1.19, "HISS": 1.21, "r²SCAN": 0.08}, {"member": "(-1/-2)", "HSE06": 5.04, "DD-r²SCAN": 5.44, "HISS": 5.59, "r²SCAN": 4.29}, {"member": "(-2/-3)", "note": "Its own record has further notes. It's outside the gap in r²SCAN.", "HSE06": 5.66, "DD-r²SCAN": 6.09, "HISS": 6.36, "r²SCAN": 4.78}], "agreement": {"margin": 0.03, "all methods": {"on_each_member's_sign": {"disagree": 0}, "on_each_pair's_order": {"disagree": 0}}, "DD-r²SCAN against HSE06": {"on_each_member's_sign": {"disagree": 0}, "on_each_pair's_order": {"disagree": 0}, "mean_difference": 0.427, "mean_absolute_difference_as_percent_of_the_mean_size": 11.2}, "HISS against HSE06": {"on_each_member's_sign": {"disagree": 0}, "on_each_pair's_order": {"disagree": 0}, "mean_difference": 0.573, "mean_absolute_difference_as_percent_of_the_mean_size": 15.0, "mean_absolute_difference_in_changes_between_members_as_percent_of_their_mean_size": 4.7}, "r²SCAN against HSE06": {"on_each_member's_sign": {"disagree": 0}, "on_each_pair's_order": {"disagree": 0}, "mean_difference": -0.763, "mean_absolute_difference_as_percent_of_the_mean_size": 20.0, "mean_absolute_difference_in_changes_between_members_as_percent_of_their_mean_size": 4.5}}}, {"quantity": "the mean of the two charges' relaxation energies, in eV", "methods_and_checks": ["DFT, in supercells of 120 to 224 sites, with the screened hybrid HSE06, r²SCAN with 1/ε∞ of exact exchange (DD-r²SCAN), the middle-range hybrid HISS and plain r²SCAN. Each has its own band edges and its own curves, along the line between the two charges' minima. A small v is a vacancy. These missed their lab check: 20 in HSE06, mostly in GaN, were too large by 0.17 eV on average (53% of their mean), as an offset and not a factor, though changes within a host were good to 28%."], "members": [{"member": "(0/-1)", "note": "0 is never the stable charge. Its own record has further notes. HSE06's, DD-r²SCAN's, HISS's and r²SCAN's rest on an extended curve.", "HSE06": 1.42, "DD-r²SCAN": 1.53, "HISS": 1.62}, {"member": "(-1/-2)", "note": "r²SCAN's rests on an extended curve.", "HSE06": 0.87, "DD-r²SCAN": 0.93, "HISS": 0.98, "r²SCAN": 0.76}, {"member": "(-2/-3)", "note": "Its own record has further notes. r²SCAN's rests on an extended curve.", "HSE06": 0.76, "DD-r²SCAN": 0.83, "HISS": 0.87, "r²SCAN": 0.65}]}, {"quantity": "the classical barrier to capturing an electron, in eV, where the level is in the gap and the curves give one under 2.5", "methods_and_checks": ["DFT, in supercells of 120 to 224 sites, with the screened hybrid HSE06, r²SCAN with 1/ε∞ of exact exchange (DD-r²SCAN), the middle-range hybrid HISS and plain r²SCAN. Each has its own band edges and its own curves, along the line between the two charges' minima. A small v is a vacancy. These missed their lab check: half of 16 in HSE06 were 0.12 to 2.3 eV where the measured activation energy is under 0.09, so a high one doesn't show that the real capture is slow."], "members": [{"member": "(0/-1)", "note": "0 is never the stable charge. Its own record has further notes."}, {"member": "(-1/-2)", "note": "DD-r²SCAN's rests on an extended curve.", "HSE06": 0.01, "DD-r²SCAN": 0.02, "HISS": 0.0, "r²SCAN": 0.07}, {"member": "(-2/-3)", "note": "Its own record has further notes.", "DD-r²SCAN": 0.03}]}]}